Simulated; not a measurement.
{"formula": "Ca2Pd5Pt5", "space_group": "Pmmm", "property": "Bader charges", "method": {"name": "r²SCAN, with Bader's analysis of the density", "program": "our DFT code", "known_error": "In our tests on over 100 crystals, our DFT code's and VASP's mean charges of an element differed by 0.01 e in the median, and by about 0.3 e at most, in perchlorates, where our DFT code's match a calculation with all the electrons."}, "notes": ["Sites are numbered by element in the order of the structure's list, and are given only where an element's atoms differ by 0.05 e or more.", "A Bader charge is not an oxidation state: in a salt it's usually smaller, and in an alloy it also counts how the atoms share the space.", "Our own script averages the atoms' charges, and gives any maximum of the density on a bond between two like atoms of a non-metal or metalloid to those atoms.", "Electrons between the atoms, as in an electride, count as an atom's unless the density has a maximum there.", "The values leave out spin–orbit coupling."], "values": {"mean_charges_e": {"Ca": 1.5, "Pd": -0.19, "Pt": -0.41}, "charges_of_unlike_sites_e": {"Pd1": -0.18, "Pd2": -0.22, "Pd3": -0.16, "Pt1": -0.37, "Pt2": -0.42}, "mean_basin_volumes_Å3": {"Ca": 13.5, "Pd": 17.4, "Pt": 20.4}}, "structure": {"cell": {"a": 4.418, "b": 5.31, "c": 9.194}, "sites": [["Ca", "1a", 0, 0, 0], ["Ca", "1g", 0, 0.5, 0.5], ["Pd", "1d", 0.5, 0, 0.5], ["Pd", "2q", 0, 0, 0.3317], ["Pd", "2r", 0, 0.5, 0.1673], ["Pt", "1f", 0.5, 0.5, 0], ["Pt", "4v", 0.5, 0.2489, 0.2486]], "relaxed_in": "r²SCAN", "starting_structure": "a calculated one from the Alexandria database"}, "ground_state": {"method": "r²SCAN", "program": "our DFT code", "energy_above_hull_meV_per_atom": 30, "magnetic_order": "none"}, "run_times": {"this_property": ["Our DFT code, r²SCAN single point with Bader charges (12 atoms, 392 k-points): 72 s on 4 vCPUs (Intel Xeon)."]}}